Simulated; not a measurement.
{"formula": "Bi3O4Br", "space_group": "Pnna", "property": "Bader charges", "method": {"name": "r²SCAN, with Bader's analysis of the density", "program": "our DFT code", "known_error": "In our tests on over 100 crystals, our DFT code's and VASP's mean charges of an element differed by 0.01 e in the median, and by about 0.3 e at most, in perchlorates, where our DFT code's match a calculation with all the electrons."}, "notes": ["Sites are numbered by element in the order of the structure's list, and are given only where an element's atoms differ by 0.05 e or more.", "A Bader charge is not an oxidation state: in a salt it's usually smaller, and in an alloy it also counts how the atoms share the space.", "Our own script averages the atoms' charges, and gives any maximum of the density on a bond between two like atoms of a non-metal or metalloid to those atoms.", "The values leave out spin–orbit coupling.", "The remaining notes are on the crystal's structure and ground state.", "With spin–orbit coupling a gap in r²SCAN is usually too narrow, so it needn't be nearer the real one than the gap without."], "caution": "The crystal's structure or ground state is in some doubt; see the notes after the results.", "values": {"mean_charges_e": {"Bi": 1.89, "O": -1.24, "Br": -0.74}, "charges_of_unlike_sites_e": {"Bi1": 2.02, "Bi2": 1.83}, "mean_basin_volumes_Å3": {"Bi": 21.1, "O": 15.0, "Br": 35.7}}, "structure": {"cell": {"a": 5.755, "b": 19.218, "c": 5.743}, "sites": [["Bi", "4c", 0.25, 0, 0.2012], ["Bi", "8e", 0.1979, 0.1412, 0.7039], ["O", "8e", 0.0222, 0.59, 0.961], ["O", "8e", 0.0769, 0.0629, 0.9306], ["Br", "4d", 0.2203, 0.25, 0.25]], "relaxed_in": "r²SCAN", "starting_structure": "a measured one from the Crystallography Open Database"}, "ground_state": {"method": "r²SCAN", "program": "our DFT code", "energy_above_hull_meV_per_atom": 4, "magnetic_order": "none"}, "notes_on_the_results": {"notes": ["The remaining notes are on the crystal's structure and ground state.", "The ground state's band edges weren't searched for again with spin–orbit coupling, so its gap with that may be too wide.", "Without spin–orbit coupling, a wide gap in r²SCAN of an oxide of Bi is typically within about 10% of the measured edge of absorption."]}, "run_times": {"this_property": ["Our DFT code, r²SCAN single point with Bader charges (32 atoms, 80 k-points): 29 s on 16 vCPUs (AMD EPYC)."]}}